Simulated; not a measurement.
{"material": "Rh(001) on YAlO₃(010) (orthorhombic perovskite structure)", "family": "metal films on oxides and halides", "design": {"metal": "Rh(001)", "substrate": "YAlO3(010)"}, "interface": "Rh(001) on YAlO₃(010) (orthorhombic perovskite structure)", "metal_structure": "fcc", "model": "A clean film on a clean face, at 0 K. It is strained to a common cell with at least six of its atoms to a layer, and never to a smaller one or a multiple of that, even where the two lattices match, so it usually meets the face at many different sites. The work of adhesion is the work to part them, or twice the metal's surface energy if that is less. The contact angle follows from it by the Young–Dupré equation.", "method": "r²SCAN+rVV10 with PAW, in the DFT code. The learned potential PET-MAD searched for the face's reconstruction and the film's placing, and DFT relaxed the lowest that it found, with the ceramic's lower half held and the film's outer layers rigid. There is no dipole correction. The film was laid on two reconstructions. The first is from a search of the face's smallest cell, and the second is the lowest that fits this cell from further searches, of larger cells too. The work is counted from the more stable interface, which is the second, to the lower of the two bare slabs and of the two free films. The structures, the distances and the work before the sides relax are that interface's. The ceramic's surface energy is that of the lowest reconstruction that PET-MAD found in short searches of the face's smallest cell and of larger ones, by r²SCAN+rVV10, with its own PAW datasets and a smooth cutoff centred on 540 eV. It was relaxed on the slab's top, and the underside's share was taken off, so that the value is for a slab with it on both faces. A longer search might lower it. Each material's crystal, the ceramic's surface energy and the metal's were calculated once beforehand, and aren't among this design's timed runs. The crystals are from the DFT code, and a surface energy whose method isn't given above is from the DFT code.", "check_against_measurements": {"summary": "The work of adhesion was compared with published wetting, mostly read at second hand (Harding 1970, Ogino 1973, Li 1992, Gladkikh 2015, and others). Nearly all is of liquid drops, whose works were divided by 0.78, the median ratio of the liquids' measured tensions to the calculated surface energies. On 46 pairs, changes were 0.73 J/m² off, against 0.84 for predicting none, but changes of substrate alone were no better than predicting none, and Fe, Co and Ni on silica came out about 1 J/m² too low. So the least change is supported only for a change of metal. A single contact angle, fitted to all pairs, does better, at 0.60. Pairs that reacted in the laboratory were left out, though some are allowed here, such as Ti on MgO. The angle was not scored, and the height and the barrier are unchecked. Three pairs that were found later, on Y₂O₃ and BaTiO₃, were missed by 0.4 to 0.6 J/m², and leave those figures nearly as they are. Only 16 of the listed crystals were compared, so the rest are unchecked, as are films of Sb, Bi and compounds.", "properties": {"work of adhesion": {"bar": "missed, with an error in a change of 0.73 J/m² where at most 0.45 was allowed, and 73% of signs right where 80% were needed", "least_change_taken_as_resolved": "0.8 J/m²"}}, "failed": {"a work of adhesion's change between two substrates": "an error in a change of 0.68 J/m², against a bar of 0.45 and 0.60 for predicting no change"}}, "warnings": ["This face is polar, so half of its outermost plane was moved to the slab's other side. A real one may be compensated otherwise."], "caution": "Some of these results are doubtful; see the notes after them.", "work_of_adhesion_J_per_m2": 1.0, "work_to_part_J_per_m2": 1.0, "work_to_part_before_sides_relax_J_per_m2": 1.34, "work_to_part_by_PET_MAD_J_per_m2": 0.5, "given_back_as_sides_relax_J_per_m2": {"film": 0.11, "ceramic": 0.24}, "contact_angle_degrees": 132, "metal_surface_energy_J_per_m2": 3.08, "ceramic_surface_energy_mean_of_both_faces_J_per_m2": 1.95, "first_layer_above_highest_ceramic_atom_angstrom": 2.02, "first_layer_to_nearest_ceramic_atom": {"Rh–Al": {"least_angstrom": 2.47, "mean_angstrom": 3.36, "film_atoms": 15, "film_atoms_near_the_least": 6, "near_means_within_angstrom": 0.35}, "Rh–O": {"least_angstrom": 2.11, "mean_angstrom": 2.78, "film_atoms": 15, "film_atoms_near_the_least": 6, "near_means_within_angstrom": 0.35}, "Rh–Y": {"least_angstrom": 3.83, "mean_angstrom": 4.15, "film_atoms": 15, "film_atoms_near_the_least": 8, "near_means_within_angstrom": 0.35}}, "in_the_top_angstrom_of_a_cell_of_the_bare_face": "8 O and 4 Al, over the 4 cells that the film spans, for the reconstruction under the film", "area_angstrom2": 109.8, "film_principal_strains": [0.0634, -0.0407], "angle_as_laid_between_film_shortest_in_plane_bond_and_face_shortest_repeat_degrees": 14.4, "k_mesh": [3, 3, 1], "electron_barrier_with_HSE06_edges_eV": 3.76, "ceramic_HSE06_gap_on_its_mesh_eV": 7.37, "barrier_range_over_the_middle_atoms_eV": 0.25, "barrier_definition": "The bulk's HSE06 conduction edge, lined up on the electrostatic potential at the slab's middle atoms, less the slab's r²SCAN+rVV10 Fermi level. The range is the span of those atoms' line-ups. That span is between single sites of a thin, relaxed slab, and isn't the mean's error. In 173 test designs the innermost atoms alone moved the mean by at most about 0.25 eV.", "crystals": ["YAlO₃ is indexed in Pnma, with a = 5.310 Å, b = 7.362 Å, c = 5.168 Å, as DFT relaxed it. It started from the Materials Project's entry mp-3792, which PET-MAD relaxed first."], "structure_relaxed_by_PET_MAD": {"cell_angstrom": [[0.0, 10.621, 0.0], [-10.337, -5.31, 0.0], [0.0, 0.0, 33.643]], "elements": ["Al", "Al", "Al", "Al", "O", "O", "O", "O", "O", "O", "O", "O", "Y", "Y", "Y", "Y", "Y", "Y", "Y", "Y", "O", "O", "O", "O", "O", "O", "O", "O", "O", "O", "O", "O", "O", "O", "O", "O", "Al", "Al", "Al", "Al", "Al", "Al", "Al", "Al", "O", "O", "O", "O", "O", "O", "O", "O", "Y", "Y", "Y", "Y", "Y", "Y", "Y", "Y", "O", "O", "O", "O", "O", "O", "O", "O", "O", "O", "O", "O", "O", "O", "O", "O", "Al", "Al", "Al", "Al", "Al", "Al", "Al", "Al", "O", "O", "O", "O", "O", "O", "O", "O", "Y", "Y", "Y", "Y", "Y", "Y", "Y", "Y", "O", "O", "O", "O", "O", "O", "O", "O", "O", "O", "O", "O", "O", "O", "O", "O", "Al", "Al", "Al", "Al", "Al", "Al", "Al", "Al", "O", "O", "O", "O", "O", "O", "O", "O", "Y", "Y", "Y", "Y", "Y", "Y", "Y", "Y", "O", "O", "O", "O", "O", "O", "O", "O", "O", "O", "O", "O", "O", "O", "O", "O", "Al", "Al", "Al", "Al", "Rh", "Rh", "Rh", "Rh", "Rh", "Rh", "Rh", "Rh", "Rh", "Rh", "Rh", "Rh", "Rh", "Rh", "Rh", "Rh", "Rh", "Rh", "Rh", "Rh", "Rh", "Rh", "Rh", "Rh", "Rh", "Rh", "Rh", "Rh", "Rh", "Rh", "Rh", "Rh", "Rh", "Rh", "Rh", "Rh", "Rh", "Rh", "Rh", "Rh", "Rh", "Rh", "Rh", "Rh", "Rh", "Rh", "Rh", "Rh", "Rh", "Rh", "Rh", "Rh", "Rh", "Rh", "Rh", "Rh", "Rh", "Rh", "Rh", "Rh"], "positions_angstrom": [[-2.308, 2.301, 5.73], [-2.308, 7.611, 5.73], [-7.476, -3.01, 5.73], [-7.476, 2.301, 5.73], [-2.558, 0.68, 5.5], [-2.558, 5.991, 5.5], [-7.726, 5.991, 5.5], [-7.726, 0.68, 5.5], [-0.906, 3.211, 5.828], [-0.906, 8.521, 5.828], [-6.074, -2.1, 5.828], [-6.074, 3.211, 5.828], [-2.554, 5.021, 7.372], [-2.554, -0.29, 7.372], [-7.723, -0.29, 7.372], [-7.723, 5.021, 7.372], [-10.327, -2.926, 7.584], [-10.327, 2.385, 7.584], [-5.159, 7.695, 7.584], [-5.159, 2.385, 7.584], [-4.74, 0.174, 7.537], [-4.74, 5.485, 7.537], [-9.908, 5.485, 7.537], [-9.908, 0.174, 7.537], [-3.049, 2.796, 7.29], [-3.049, 8.107, 7.29], [-8.218, -2.514, 7.29], [-8.218, 2.796, 7.29], [-1.104, 3.738, 9.005], [-1.104, 9.049, 9.005], [-6.272, -1.572, 9.005], [-6.272, 3.738, 9.005], [-1.581, 1.106, 8.958], [-1.581, 6.417, 8.958], [-6.75, 6.417, 8.958], [-6.75, 1.106, 8.958], [-2.574, 2.661, 9.37], [-2.574, 7.971, 9.37], [-7.742, -2.65, 9.37], [-7.742, 2.661, 9.37], [-5.183, -0.009, 9.292], [-5.183, 5.302, 9.292], [-0.015, 10.612, 9.292], [-0.015, 5.302, 9.292], [-3.675, 4.165, 9.636], [-3.675, -1.145, 9.636], [-8.843, -1.145, 9.636], [-8.843, 4.165, 9.636], [-4.096, 1.573, 9.689], [-4.096, 6.883, 9.689], [-9.265, -3.738, 9.689], [-9.265, 1.573, 9.689], [-5.107, 2.936, 11.189], [-5.107, -2.375, 11.189], [-10.275, -2.375, 11.189], [-10.275, 2.936, 11.189], [-2.66, 0.27, 11.145], [-2.66, 5.581, 11.145], [-7.829, 5.581, 11.145], [-7.829, 0.27, 11.145], [-2.142, 2.537, 11.182], [-2.142, 7.848, 11.182], [-7.311, -2.773, 11.182], [-7.311, 2.537, 11.182], [-0.437, 5.204, 11.152], [-0.437, -0.106, 11.152], [-5.605, -0.106, 11.152], [-5.605, 5.204, 11.152], [-4.102, 1.557, 12.687], [-4.102, 6.868, 12.687], [-9.27, -3.753, 12.687], [-9.27, 1.557, 12.687], [-3.651, 4.212, 12.687], [-3.651, -1.098, 12.687], [-8.82, -1.098, 12.687], [-8.82, 4.212, 12.687], [-5.168, -0.0, 13.01], [-5.168, 5.31, 13.01], [0.0, 0.0, 13.01], [0.0, 5.31, 13.01], [-2.584, 2.655, 13.01], [-2.584, 7.966, 13.01], [-7.753, -2.655, 13.01], [-7.753, 2.655, 13.01], [-1.519, 1.1, 13.356], [-1.514, 6.407, 13.357], [-6.68, 6.418, 13.339], [-6.682, 1.107, 13.339], [-1.066, 3.756, 13.357], [-1.063, 9.064, 13.35], [-6.234, -1.546, 13.336], [-6.237, 3.765, 13.341], [-2.514, 5.024, 14.872], [-2.524, -0.283, 14.872], [-7.682, -0.266, 14.844], [-7.698, 5.046, 14.84], [-0.066, 2.367, 14.877], [-0.063, 7.677, 14.872], [-5.224, 7.694, 14.84], [-5.236, 2.393, 14.852], [-4.722, 0.148, 14.869], [-4.713, 5.433, 14.863], [-9.923, 5.424, 14.873], [-9.905, 0.112, 14.886], [-3.013, 2.77, 14.895], [-3.0, 8.08, 14.875], [-8.204, -2.52, 14.861], [-8.196, 2.787, 14.863], [-1.06, 3.71, 16.429], [-1.059, 9.013, 16.422], [-6.197, -1.532, 16.313], [-6.189, 3.777, 16.367], [-1.528, 1.053, 16.431], [-1.52, 6.355, 16.422], [-6.715, 6.429, 16.317], [-6.729, 1.136, 16.346], [-2.591, 2.62, 16.748], [-2.575, 7.919, 16.723], [-7.712, -2.611, 16.699], [-7.735, 2.705, 16.708], [-5.212, 0.049, 16.713], [-5.185, 5.37, 16.703], [-10.338, 5.257, 16.72], [-10.329, -0.048, 16.731], [-3.617, 4.255, 17.107], [-3.613, -1.051, 17.066], [-8.782, -1.078, 17.054], [-8.787, 4.246, 16.997], [-4.147, 1.59, 17.085], [-4.122, 6.903, 17.022], [-9.301, -3.723, 17.064], [-9.314, 1.604, 17.098], [-5.011, 3.056, 18.55], [-4.948, -2.276, 18.529], [-0.046, 2.832, 18.62], [-0.062, 8.156, 18.656], [-2.508, 0.211, 18.6], [-2.486, 5.495, 18.632], [-7.947, 5.658, 18.505], [-7.98, 0.369, 18.571], [-2.22, 2.464, 18.627], [-2.214, 7.736, 18.614], [-7.172, -2.74, 18.474], [-7.273, 2.669, 18.519], [-0.32, 5.103, 18.626], [-0.327, 10.382, 18.609], [-5.791, -0.081, 18.484], [-5.69, 5.31, 18.498], [-5.812, 1.847, 20.396], [-5.705, 7.278, 20.442], [-8.988, -3.451, 20.029], [-8.961, 1.868, 20.188], [-3.904, 4.677, 20.172], [-3.909, -0.668, 20.002], [-7.196, -0.818, 20.437], [-7.053, 4.534, 20.432], [-5.501, 0.059, 20.338], [-5.471, 5.502, 20.357], [-7.435, -2.606, 20.324], [-7.43, 2.766, 20.416], [-3.839, 15.821, 22.42], [-3.215, 13.331, 22.568], [-2.551, 10.874, 22.523], [-1.771, 19.029, 22.548], [-6.666, 15.175, 22.567], [-6.062, 12.621, 22.55], [-5.283, 10.178, 22.752], [-4.615, 18.329, 22.528], [-9.413, 14.463, 22.575], [-9.015, 11.946, 22.333], [-8.018, 9.56, 22.506], [-7.396, 7.024, 22.686], [-1.222, 16.528, 22.547], [-10.817, 8.781, 22.56], [-10.123, 6.295, 22.505], [-2.943, 17.401, 24.335], [-2.178, 14.949, 24.403], [-1.513, 12.473, 24.362], [-0.815, 10.021, 24.372], [-5.608, 16.722, 24.385], [-4.97, 14.245, 24.366], [-4.212, 11.782, 24.424], [-3.524, 9.263, 24.377], [-8.451, 16.012, 24.424], [-7.737, 13.525, 24.387], [-7.024, 11.086, 24.425], [-6.366, 8.573, 24.437], [-10.481, 12.838, 24.386], [-9.715, 10.396, 24.336], [-9.103, 7.908, 24.369], [-3.922, 15.844, 26.249], [-3.233, 13.366, 26.249], [-2.544, 10.888, 26.249], [-1.854, 19.031, 26.249], [-6.678, 15.136, 26.249], [-5.989, 12.658, 26.249], [-5.3, 10.18, 26.249], [-4.611, 18.322, 26.249], [-9.435, 14.428, 26.249], [-8.746, 11.95, 26.249], [-8.057, 9.472, 26.249], [-7.368, 6.994, 26.249], [-1.165, 16.552, 26.249], [-10.813, 8.764, 26.249], [-10.124, 6.286, 26.249], [-2.888, 17.437, 28.143], [-2.199, 14.959, 28.143], [-1.51, 12.481, 28.143], [-0.821, 10.003, 28.143], [-5.645, 16.729, 28.143], [-4.956, 14.251, 28.143], [-4.266, 11.773, 28.143], [-3.577, 9.295, 28.143], [-8.401, 16.021, 28.143], [-7.712, 13.543, 28.143], [-7.023, 11.065, 28.143], [-6.334, 8.587, 28.143], [-10.469, 12.835, 28.143], [-9.78, 10.357, 28.143], [-9.09, 7.879, 28.143]]}, "structure_relaxed_by_DFT": {"cell_angstrom": [[0.0, 10.621, 0.0], [-10.337, -5.31, 0.0], [0.0, 0.0, 33.643]], "elements": ["Al", "Al", "Al", "Al", "O", "O", "O", "O", "O", "O", "O", "O", "Y", "Y", "Y", "Y", "Y", "Y", "Y", "Y", "O", "O", "O", "O", "O", "O", "O", "O", "O", "O", "O", "O", "O", "O", "O", "O", "Al", "Al", "Al", "Al", "Al", "Al", "Al", "Al", "O", "O", "O", "O", "O", "O", "O", "O", "Y", "Y", "Y", "Y", "Y", "Y", "Y", "Y", "O", "O", "O", "O", "O", "O", "O", "O", "O", "O", "O", "O", "O", "O", "O", "O", "Al", "Al", "Al", "Al", "Al", "Al", "Al", "Al", "O", "O", "O", "O", "O", "O", "O", "O", "Y", "Y", "Y", "Y", "Y", "Y", "Y", "Y", "O", "O", "O", "O", "O", "O", "O", "O", "O", "O", "O", "O", "O", "O", "O", "O", "Al", "Al", "Al", "Al", "Al", "Al", "Al", "Al", "O", "O", "O", "O", "O", "O", "O", "O", "Y", "Y", "Y", "Y", "Y", "Y", "Y", "Y", "O", "O", "O", "O", "O", "O", "O", "O", "O", "O", "O", "O", "O", "O", "O", "O", "Al", "Al", "Al", "Al", "Rh", "Rh", "Rh", "Rh", "Rh", "Rh", "Rh", "Rh", "Rh", "Rh", "Rh", "Rh", "Rh", "Rh", "Rh", "Rh", "Rh", "Rh", "Rh", "Rh", "Rh", "Rh", "Rh", "Rh", "Rh", "Rh", "Rh", "Rh", "Rh", "Rh", "Rh", "Rh", "Rh", "Rh", "Rh", "Rh", "Rh", "Rh", "Rh", "Rh", "Rh", "Rh", "Rh", "Rh", "Rh", "Rh", "Rh", "Rh", "Rh", "Rh", "Rh", "Rh", "Rh", "Rh", "Rh", "Rh", "Rh", "Rh", "Rh", "Rh"], "positions_angstrom": [[-2.308, 2.301, 5.73], [-2.308, 7.611, 5.73], [-7.476, -3.01, 5.73], [-7.476, 2.301, 5.73], [-2.558, 0.68, 5.5], [-2.558, 5.991, 5.5], [-7.726, 5.991, 5.5], [-7.726, 0.68, 5.5], [-0.906, 3.211, 5.828], [-0.906, 8.521, 5.828], [-6.074, -2.1, 5.828], [-6.074, 3.211, 5.828], [-2.554, 5.021, 7.372], [-2.554, -0.29, 7.372], [-7.723, -0.29, 7.372], [-7.723, 5.021, 7.372], [-10.327, -2.926, 7.584], [-10.327, 2.385, 7.584], [-5.159, 7.695, 7.584], [-5.159, 2.385, 7.584], [-4.74, 0.174, 7.537], [-4.74, 5.485, 7.537], [-9.908, 5.485, 7.537], [-9.908, 0.174, 7.537], [-3.049, 2.796, 7.29], [-3.049, 8.107, 7.29], [-8.218, -2.514, 7.29], [-8.218, 2.796, 7.29], [-1.104, 3.738, 9.005], [-1.104, 9.049, 9.005], [-6.272, -1.572, 9.005], [-6.272, 3.738, 9.005], [-1.581, 1.106, 8.958], [-1.581, 6.417, 8.958], [-6.75, 6.417, 8.958], [-6.75, 1.106, 8.958], [-2.574, 2.661, 9.37], [-2.574, 7.971, 9.37], [-7.742, -2.65, 9.37], [-7.742, 2.661, 9.37], [-5.183, -0.009, 9.292], [-5.183, 5.302, 9.292], [-0.015, 10.612, 9.292], [-0.015, 5.302, 9.292], [-3.675, 4.165, 9.636], [-3.675, -1.145, 9.636], [-8.843, -1.145, 9.636], [-8.843, 4.165, 9.636], [-4.096, 1.573, 9.689], [-4.096, 6.883, 9.689], [-9.265, -3.738, 9.689], [-9.265, 1.573, 9.689], [-5.107, 2.936, 11.189], [-5.107, -2.375, 11.189], [-10.275, -2.375, 11.189], [-10.275, 2.936, 11.189], [-2.66, 0.27, 11.145], [-2.66, 5.581, 11.145], [-7.829, 5.581, 11.145], [-7.829, 0.27, 11.145], [-2.142, 2.537, 11.182], [-2.142, 7.848, 11.182], [-7.311, -2.773, 11.182], [-7.311, 2.537, 11.182], [-0.437, 5.204, 11.152], [-0.437, -0.106, 11.152], [-5.605, -0.106, 11.152], [-5.605, 5.204, 11.152], [-4.102, 1.557, 12.687], [-4.102, 6.868, 12.687], [-9.27, -3.753, 12.687], [-9.27, 1.557, 12.687], [-3.651, 4.212, 12.687], [-3.651, -1.098, 12.687], [-8.82, -1.098, 12.687], [-8.82, 4.212, 12.687], [-5.168, 0.0, 13.01], [-5.168, 5.31, 13.01], [0.0, 0.0, 13.01], [0.0, 5.31, 13.01], [-2.584, 2.655, 13.01], [-2.584, 7.966, 13.01], [-7.753, -2.655, 13.01], [-7.753, 2.655, 13.01], [-1.521, 1.097, 13.347], [-1.515, 6.403, 13.348], [-6.68, 6.415, 13.327], [-6.682, 1.104, 13.329], [-1.064, 3.752, 13.35], [-1.061, 9.06, 13.341], [-6.233, -1.548, 13.326], [-6.236, 3.762, 13.33], [-2.516, 5.022, 14.867], [-2.525, -0.286, 14.869], [-7.682, -0.271, 14.836], [-7.701, 5.043, 14.83], [-0.062, 2.364, 14.876], [-0.06, 7.676, 14.869], [-5.223, 7.691, 14.833], [-5.234, 2.391, 14.843], [-4.722, 0.142, 14.859], [-4.713, 5.426, 14.85], [-9.926, 5.42, 14.862], [-9.904, 0.109, 14.877], [-3.011, 2.766, 14.884], [-2.999, 8.076, 14.862], [-8.202, -2.528, 14.85], [-8.191, 2.778, 14.848], [-1.064, 3.715, 16.414], [-1.066, 9.013, 16.408], [-6.199, -1.53, 16.296], [-6.183, 3.777, 16.352], [-1.521, 1.056, 16.42], [-1.514, 6.36, 16.408], [-6.717, 6.426, 16.299], [-6.73, 1.136, 16.335], [-2.584, 2.621, 16.731], [-2.576, 7.915, 16.703], [-7.708, -2.616, 16.687], [-7.735, 2.709, 16.688], [-5.207, 0.048, 16.697], [-5.186, 5.375, 16.685], [-10.339, 5.252, 16.705], [-10.332, -0.048, 16.713], [-3.613, 4.267, 17.092], [-3.609, -1.039, 17.049], [-8.78, -1.08, 17.032], [-8.782, 4.253, 16.957], [-4.147, 1.596, 17.058], [-4.131, 6.915, 16.982], [-9.303, -3.714, 17.051], [-9.314, 1.614, 17.078], [-5.0, 3.054, 18.514], [-4.918, -2.276, 18.51], [-0.051, 2.84, 18.618], [-0.09, 8.138, 18.65], [-2.488, 0.214, 18.599], [-2.472, 5.487, 18.634], [-7.97, 5.648, 18.488], [-7.982, 0.367, 18.53], [-2.223, 2.475, 18.6], [-2.24, 7.734, 18.586], [-7.152, -2.75, 18.452], [-7.263, 2.684, 18.487], [-0.312, 5.114, 18.596], [-0.314, 10.367, 18.581], [-5.792, -0.083, 18.455], [-5.686, 5.32, 18.472], [-5.824, 1.839, 20.351], [-5.69, 7.277, 20.436], [-8.97, -3.493, 20.0], [-8.937, 1.853, 20.15], [-3.914, 4.665, 20.163], [-3.914, -0.668, 19.977], [-7.206, -0.82, 20.39], [-7.031, 4.526, 20.391], [-5.508, 0.056, 20.284], [-5.472, 5.504, 20.287], [-7.431, -2.608, 20.265], [-7.417, 2.763, 20.334], [-3.851, 15.81, 22.325], [-3.19, 13.333, 22.487], [-2.528, 10.858, 22.426], [-1.82, 19.017, 22.466], [-6.786, 15.14, 22.487], [-5.932, 12.65, 22.47], [-5.291, 10.171, 22.688], [-4.602, 18.326, 22.419], [-9.459, 14.448, 22.509], [-9.011, 11.939, 22.246], [-8.036, 9.55, 22.41], [-7.4, 7.02, 22.616], [-1.219, 16.534, 22.47], [-10.823, 8.788, 22.48], [-10.128, 6.313, 22.387], [-2.954, 17.395, 24.256], [-2.189, 14.95, 24.316], [-1.506, 12.475, 24.275], [-0.814, 10.015, 24.28], [-5.606, 16.718, 24.288], [-4.966, 14.245, 24.275], [-4.189, 11.784, 24.328], [-3.533, 9.261, 24.289], [-8.463, 16.011, 24.331], [-7.741, 13.525, 24.303], [-7.033, 11.092, 24.319], [-6.375, 8.57, 24.349], [-10.48, 12.832, 24.297], [-9.717, 10.394, 24.26], [-9.104, 7.905, 24.28], [-3.924, 15.842, 26.171], [-3.234, 13.364, 26.171], [-2.545, 10.886, 26.171], [-1.856, 19.028, 26.171], [-6.68, 15.134, 26.171], [-5.991, 12.656, 26.171], [-5.302, 10.178, 26.171], [-4.613, 18.32, 26.171], [-9.436, 14.426, 26.171], [-8.747, 11.948, 26.171], [-8.058, 9.47, 26.171], [-7.369, 6.991, 26.171], [-1.167, 16.55, 26.171], [-10.815, 8.762, 26.171], [-10.126, 6.283, 26.171], [-2.89, 17.435, 28.065], [-2.201, 14.957, 28.065], [-1.512, 12.479, 28.065], [-0.822, 10.001, 28.065], [-5.646, 16.727, 28.065], [-4.957, 14.249, 28.065], [-4.268, 11.771, 28.065], [-3.579, 9.293, 28.065], [-8.403, 16.019, 28.065], [-7.714, 13.541, 28.065], [-7.025, 11.063, 28.065], [-6.336, 8.584, 28.065], [-10.47, 12.833, 28.065], [-9.781, 10.355, 28.065], [-9.092, 7.876, 28.065]]}, "notes_on_the_results": {"warnings": ["The interface on the other reconstruction lies within 0.1 J/m² of this one, which is too near to tell which would form. It has a height of 1.46 Å. It has a barrier of 4.30 eV.", "The face's reconstructions come from short searches, so the film or the bare face may prefer yet another."]}, "run_times": ["search of a film's placings with PET-MAD (220 atoms): 203 s on 16 vCPUs (Intel Xeon).", "r²SCAN+rVV10 relaxation of a slab, 5 runs (60 to 220 atoms): 72 to 1,853 s each on 16 vCPUs (AMD EPYC, Intel Xeon).", "r²SCAN+rVV10 single point of a bare slab, 2 runs (160 atoms): 189 to 332 s each on 16 vCPUs (Intel Xeon).", "r²SCAN+rVV10 single point of a bare film in the DFT code, 2 runs (60 atoms): 73 to 185 s each on 16 vCPUs (Intel Xeon).", "r²SCAN+rVV10 single point of a joined cell, 2 runs (220 atoms): 283 to 365 s each on 32 vCPUs (Intel Xeon).", "r²SCAN+rVV10 single point of a crystal (20 atoms): 12 s on 16 vCPUs (Intel Xeon).", "HSE06 single point of a crystal (20 atoms): 40 s on 16 vCPUs (Intel Xeon).", "search of a film's placings with PET-MAD (220 atoms): 200 s on 16 vCPUs (Intel Xeon).", "r²SCAN+rVV10 relaxation of a joined cell (220 atoms): 578 s on 32 vCPUs (Intel Xeon).", "r²SCAN+rVV10 relaxation of a bare slab, 2 runs (160 atoms): 156 to 593 s each on 16 vCPUs (AMD EPYC, Intel Xeon).", "r²SCAN+rVV10 relaxation of a bare film in the DFT code, 2 runs (60 atoms): 511 to 1,038 s each on 16 vCPUs (Intel Xeon)."]}